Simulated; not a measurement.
{"series": "Guests put into the same voids of amorphous TaB₂, in which only the guest changes", "guest": "Ta", "host": "amorphous TaB₂", "what": "One extra Ta atom, put in turn into each cell's roomiest void and the roomiest that lies 4.5 Å or more from that, and the lowest way that was found out of the place in which it comes to rest. That can be the site of a host atom, which it has pushed away. These are single hops, often uphill or with neighbours moving too, and not a path across the film.", "method": "Plane-wave PAW DFT in our DFT code, in neutral cells at the host's own lattice, with a Gaussian smearing of 0.1 eV and no vibrational terms. r²SCAN relaxed the atoms to about 0.025 eV/Å, and ran climbing-image elastic bands to 0.06, at the one k-point (¼, ¼, ¼) and without the program's default test that a top has only one unstable direction. Its energies are single points with a search for lower electronic states, on a shifted 2×2×2 mesh, with a smooth cutoff centred on 510 eV, and are extrapolated to no smearing. PBEsol and RPBE have the same structures, scaled to the host's volume in that functional, with no relaxation or search of their own, so a very low barrier can come out negative. They start from r²SCAN's state, or for a foreign guest from V to Ni afresh, with a moment on it.", "search": "The learned potential PET-MAD-S 1.6 let the guest fall, up to six times, to any lower state that it found within 2 Å or behind a barrier under 0.3 eV. It then pulled it in up to 16 directions until it rested in a well 2 Å or more away, and relaxed up to six of those paths. r²SCAN ran up to four of the lowest. From r²SCAN's start, another learned potential then made bands to up to 32 points around the guest, and r²SCAN ran up to three of the lowest. Where r²SCAN met a lower start, both searches proposed again from there, for up to six rounds in all. r²SCAN's lowest band from the last start that moves the guest 1.8 Å or more is given, with any that ends in a well preferred. In 2 of the voids a like guest's result pointed to a much lower path or site, so its path, or its whole structure with this guest in its place, was tried too, with more rounds from any lower start. ", "definitions": "The solution energy is the cell's with the guest, less the host's and that of an atom of the guest's element. Where the host relaxed to a lower state once the guest was taken out, that state is the reference (host_settled_by_eV). The barrier is the path's top over its start, and the top over the element is the sum of those two. Any settling of the glass along the path counts in its top and end. An element's reference is its crystal, relaxed in each functional: body-centred cubic Ta. A rate is (kT/h) exp(−barrier/kT), with that prefactor assumed, for a guest that is already at the start. It ignores the hop back, and so is no rate of diffusion. Neighbours lie within 0.45 Å of the sum of the two covalent radii. Charges and volumes are Bader's, and are null where the program warned of unstable basins at or beside the guest, and for Be, whose charges proved erratic. Moments are Hirshfeld's, and in a host that is otherwise no magnet a small one on the cell alone may be an artefact. atoms_near lists those within 3.6 Å of the guest, by their x, y and z from it in Å. band is at the one k-point, and gives each image's distance of the guest from its start in Å, and its energy in eV. Of the other bands, an unfinished one was usually stopped as too high, so its top is no saddle, and one to no well ends under 0.05 eV below its top. band's_warnings are the program's own codes. estimated_change_at_a_relaxed_volume_eV comes from the pressures and the bulk modulus, and isn't included in any value.", "lab_check": "This missed its check. It rests on three loose measurements of Cu's activation energy, with a mark of 25% on average. The last probably includes the energy of solution, and our mean top over the element is 58% under it. We found no value that we could use for amorphous Ta–N, Ta–Si–N, Ti–Si–N, W–N or a carbide. In 32 scored cases in metallic glasses the same barrier was on average 53% off, and too low in all. So these single hops' barriers and rates shouldn't be taken for those of long-range diffusion. No solution energy was checked.", "known_errors": "Sites differ, so in nitrides and carbides a case's mean solution energy has a standard error of about 0.24 eV (34% of its typical size), and its mean barrier one of 0.23 eV (18%). In other hosts those are 0.16 eV (26%) and 0.18 eV (16%). A missed path leaves a barrier too high, and a missed site leaves a solution energy too high and usually its barrier too low. A settling of the glass that no run exposed counts as binding, and leaves a solution energy too low. The later rounds of the search lowered the first round's top by over 0.1 eV in 161 of 791 voids. In 5% of hops the motion across the top is chiefly the host's, so the barrier of the guest's own step may differ. In 15 cases, a search twice as hard from another seed moved 90 solution energies by a mean of 0.24 eV (31% of their mean size): 22 down and 14 up by over 0.1 eV, and at worst by 2.0. It moved 88 barriers by a mean of 0.29 eV (22% of their mean size): 22 down and 24 up by over 0.1 eV, and at worst by 2.5. It moved those 15 cases' mean barriers by a mean of 0.16 eV (12% of their mean size). Going from the one k-point to the mesh moved 1309 barriers of voids and vacancies by a mean of 0.05 eV (5% of their mean size), and a 3×3×3 mesh then moved 16 voids' barriers by a mean of 0.02 eV (1% of their mean size). VASP's r²SCAN, on the same structures, differed from 23 barriers by a mean of 0.005 eV (0.5% of their mean size). The test of a top's order left 13 voids' barriers unchanged, 12 of them in metallic glasses. Three more, in trial cells of nitrides, gave no comparison, as the repeat found a lower start. No larger cell was tried.", "the_host": {"cells": "3 periodic cells with no surface, chosen from four or five for a low energy and no strong Bragg peak, though so small a cell can be partly ordered or demixed. Learned potentials quenched them from the melt (NEP89, under 1 GPa, at about 40 K/ps). The learned PET-MAD-S 1.6 annealed each briefly and kept whichever of 520 or more local disturbances, swaps of unlike atoms among them, lowered it, and r²SCAN relaxed it to about zero stress. Such a glass can still settle further, and a deposited film can be more porous, less pure or crystalline.", "atoms_in_a_cell": {"B": 80, "Ta": 40}, "in_r²SCAN_without_spin": {"density_g_cm3": 11.28, "one_cell's_rough_bulk_modulus_GPa": 250, "states_at_the_Fermi_level_per_eV_and_atom": 0.24, "mean_Bader_charges_e": {"B": -0.72, "Ta": 1.44}}}, "over_the_voids": {"solution_energy_eV": {"count": 6, "r²SCAN's_range": [-0.6, 0.24], "r²SCAN's_standard_error": 0.16, "methods'_agreement_beyond_0.05_eV": {"on_each_member's_sign": {"agree": 3, "disagree": 1, "too_close_to_tell": 2}, "on_each_pair's_order": {"agree": 10, "disagree": 3, "too_close_to_tell": 2}}}, "barrier_eV": {"count": 6, "mean": {"r²SCAN": 2.84, "PBEsol": 2.8, "RPBE": 2.68}, "r²SCAN's_range": [1.86, 3.51], "r²SCAN's_standard_error": 0.26, "methods'_agreement_beyond_0.05_eV": {"on_each_member's_sign": {"agree": 6, "disagree": 0}, "on_each_pair's_order": {"agree": 14, "disagree": 1}}}, "top_over_the_element_eV": {"count": 6, "mean": {"r²SCAN": 2.69, "PBEsol": 2.43, "RPBE": 2.54}, "r²SCAN's_range": [1.96], "r²SCAN's_standard_error": 0.16, "methods'_agreement_beyond_0.05_eV": {"on_each_member's_sign": {"agree": 6, "disagree": 0}, "on_each_pair's_order": {"agree": 10, "disagree": 1, "too_close_to_tell": 4}}}}, "voids": [{"cell": 1, "solution_energy_eV": {"r²SCAN": -0.49, "PBEsol": -0.86, "RPBE": -0.49}, "barrier_eV": {"r²SCAN": 3.18, "PBEsol": 3.21, "RPBE": 3.03}, "top_over_the_element_eV": {"r²SCAN": 2.69, "PBEsol": 2.36, "RPBE": 2.53}, "end_over_start_eV": {"r²SCAN": 0.83, "PBEsol": 1.0, "RPBE": 0.8}, "log10_of_the_hop's_rate_per_s": {"100 °C": {"r²SCAN": -30.0, "PBEsol": -30.5, "RPBE": -28.0, "spread": 2.5}, "400 °C": {"r²SCAN": -10.6, "PBEsol": -10.9, "RPBE": -9.5, "spread": 1.4}}, "in_r²SCAN": {"start's_distance_from_the_void_Å": 0.6, "at_the_start": {"neighbours": {"B": {"count": 9, "shortest_Å": 2.22, "mean_Å": 2.36}, "Ta": {"count": 9, "shortest_Å": 2.64, "mean_Å": 3.19}}, "charge_e": 1.32, "volume_Å³": 11.8, "moment_μB": 0.0, "atoms_near": "B -0.89 0.07 2.04; B -2.09 0.31 0.76; B 2.27 -0.18 0.23; B -1.98 -1.10 -0.41; B 0.23 1.32 -1.98; B 1.60 -1.76 0.25; B 1.67 0.95 1.44; B -1.14 1.69 1.31; B 0.55 2.20 1.12; Ta 1.54 -0.93 -1.94; Ta 1.05 -1.25 2.46; Ta 2.06 2.01 -0.71; Ta -2.30 0.79 -1.77; B -0.28 0.08 -3.03; Ta -0.25 -3.11 -0.23; Ta -0.70 3.08 -0.76; Ta -2.13 -1.87 1.88; B -3.49 -0.21 -0.08; Ta -1.44 -1.97 -2.65"}, "host_atoms_displaced_over_1_Å_at_the_start": {}, "rise_in_the_cell's_pressure_on_insertion_GPa": 2.24, "estimated_change_at_a_relaxed_volume_eV": {"solution_energy": -0.07, "barrier": -0.08}, "at_the_top": {"neighbours": {"B": {"count": 7, "shortest_Å": 2.16, "mean_Å": 2.37}, "Ta": {"count": 9, "shortest_Å": 2.73, "mean_Å": 3.28}}, "charge_e": 1.12, "volume_Å³": 13.8, "moment_μB": 0.0}, "moving_most_across_the_top": "the guest", "at_the_end": {"neighbours": {"B": {"count": 9, "shortest_Å": 2.23, "mean_Å": 2.35}, "Ta": {"count": 7, "shortest_Å": 2.73, "mean_Å": 3.16}}, "charge_e": 1.36, "volume_Å³": 12.1, "moment_μB": 0.0}, "jump_Å": 2.65, "neighbours_left_behind": 11, "other_atoms_that_moved_over_1_Å": ["Ta 2.3"], "band": [[0.0, 0.0], [0.0, 1.14], [0.1, 1.0], [0.1, 2.06], [0.1, 1.76], [0.7, 2.54], [1.5, 3.2], [2.0, 2.83], [2.6, 1.47], [2.7, 0.95], [2.6, 0.54]], "other_bands'_tops_eV": ["4.05 (unfinished)", "5.72 (unfinished)"], "moved_with_spin": false, "rise_in_the_cell's_pressure_from_start_to_top_GPa": 1.05}}, {"cell": 1, "solution_energy_eV": {"PBEsol": -0.76, "RPBE": -0.36}, "barrier_eV": {"PBEsol": 3.12, "RPBE": 3.04}, "top_over_the_element_eV": {"PBEsol": 2.37, "RPBE": 2.68}, "end_over_start_eV": {"PBEsol": 2.62, "RPBE": 2.09}, "log10_of_the_hop's_rate_per_s": {"100 °C": {"r²SCAN": -31.6, "PBEsol": -29.3, "RPBE": -28.2, "spread": 3.4}, "400 °C": {"r²SCAN": -11.5, "PBEsol": -10.2, "RPBE": -9.6, "spread": 1.9}}, "in_r²SCAN": {"start's_distance_from_the_void_Å": 0.6, "at_the_start": {"neighbours": {"B": {"count": 9, "shortest_Å": 2.15, "mean_Å": 2.31}, "Ta": {"count": 7, "shortest_Å": 2.85, "mean_Å": 3.06}}, "charge_e": 1.35, "volume_Å³": 11.4, "moment_μB": 0.0, "atoms_near": "B 1.80 -0.63 1.00; B 0.68 0.77 -1.95; B -1.33 0.05 1.82; B 0.37 -0.81 2.09; B 0.62 2.10 -0.66; B -2.28 0.25 0.28; B -1.82 -0.81 -1.18; B -0.57 -2.09 -1.11; B 0.05 0.96 2.37; Ta -1.18 2.40 1.00; Ta 2.73 0.55 -0.85; Ta -1.47 1.60 -1.96; Ta -1.96 -2.01 0.86; B 1.53 -0.64 -2.53; Ta 1.25 -2.81 0.21; Ta 1.68 2.29 1.49; B 0.90 -2.32 -2.12; B -0.10 -2.46 2.53; Ta -0.65 -1.12 -3.29; B 3.27 -1.37 0.36; B 3.27 0.07 1.44"}, "host_atoms_displaced_over_1_Å_at_the_start": {}, "rise_in_the_cell's_pressure_on_insertion_GPa": 2.03, "estimated_change_at_a_relaxed_volume_eV": {"solution_energy": -0.05, "barrier": -0.02}, "at_the_top": {"neighbours": {"B": {"count": 11, "shortest_Å": 2.16, "mean_Å": 2.55}, "Ta": {"count": 8, "shortest_Å": 2.83, "mean_Å": 3.19}}, "charge_e": 1.31, "volume_Å³": 13.0, "moment_μB": 0.0}, "moving_most_across_the_top": "the guest", "at_the_end": {"neighbours": {"B": {"count": 10, "shortest_Å": 2.22, "mean_Å": 2.4}, "Ta": {"count": 7, "shortest_Å": 2.84, "mean_Å": 3.1}}, "charge_e": 1.24, "volume_Å³": 12.3, "moment_μB": 0.0}, "jump_Å": 2.24, "neighbours_left_behind": 7, "other_atoms_that_moved_over_1_Å": ["B 2.2", "B 1.7", "B 1.3", "B 1.2", "B 1.2"], "band": [[0.0, 0.0], [0.1, 0.44], [0.1, 0.28], [0.1, 1.49], [0.3, 2.19], [0.9, 3.06], [1.6, 2.07], [1.7, 1.61], [1.8, 1.95], [2.0, 1.97], [2.2, 1.87]], "band's_warnings": ["neb_end_point"], "other_bands'_tops_eV": ["3.54 (unfinished)", "3.93 (unfinished)", "5.52 (unfinished)"], "moved_with_spin": false, "rise_in_the_cell's_pressure_from_start_to_top_GPa": 0.37}}, {"cell": 2, "solution_energy_eV": {"r²SCAN": 0.11, "PBEsol": 0.02, "RPBE": 0.09}, "barrier_eV": {"r²SCAN": 1.86, "PBEsol": 1.8, "RPBE": 1.72}, "top_over_the_element_eV": {"r²SCAN": 1.96, "PBEsol": 1.82, "RPBE": 1.81}, "end_over_start_eV": {"r²SCAN": 0.25, "PBEsol": 0.18}, "log10_of_the_hop's_rate_per_s": {"100 °C": {"r²SCAN": -12.2, "PBEsol": -11.4, "RPBE": -10.4, "spread": 1.8}, "400 °C": {"r²SCAN": -0.7, "PBEsol": -0.3, "RPBE": 0.2, "spread": 0.9}}, "in_r²SCAN": {"start's_distance_from_the_void_Å": 1.2, "at_the_start": {"neighbours": {"B": {"count": 9, "shortest_Å": 2.28, "mean_Å": 2.43}, "Ta": {"count": 9, "shortest_Å": 2.87, "mean_Å": 3.24}}, "charge_e": 1.46, "volume_Å³": 12.5, "moment_μB": 0.0, "atoms_near": "B -0.28 -2.12 0.78; B 1.42 -1.87 0.00; B 2.34 -0.39 0.40; B 1.94 1.29 -0.63; B -1.74 -0.71 -1.56; B -1.80 1.60 0.52; B 0.05 0.74 2.35; B -2.45 0.30 -0.33; B 0.84 1.08 -2.14; Ta -1.51 1.70 -1.75; Ta 1.41 -1.36 2.36; Ta -0.17 -2.69 -1.50; Ta 2.06 1.50 1.80; B 0.87 2.69 -1.38; Ta -1.57 -0.88 2.61; Ta 2.31 -0.84 -2.00; B -1.49 1.65 2.35; Ta -2.66 -1.91 0.19; B -3.10 0.92 1.40"}, "host_atoms_displaced_over_1_Å_at_the_start": {"B": 4, "Ta": 1}, "rise_in_the_cell's_pressure_on_insertion_GPa": 3.86, "estimated_change_at_a_relaxed_volume_eV": {"solution_energy": -0.23, "barrier": -0.03}, "at_the_top": {"neighbours": {"B": {"count": 9, "shortest_Å": 2.11, "mean_Å": 2.37}, "Ta": {"count": 7, "shortest_Å": 2.74, "mean_Å": 3.13}}, "charge_e": 1.26, "volume_Å³": 12.1, "moment_μB": 0.0, "atoms_near": "B -1.91 -0.84 -0.26; B 1.82 0.81 -0.94; B 2.08 -0.89 0.16; B -0.64 -2.26 0.33; B -0.19 0.30 2.35; B -2.21 0.81 0.44; B 1.01 -2.27 -0.34; B 0.54 0.52 -2.40; B 0.46 2.05 -1.53; Ta 1.89 1.07 1.67; Ta -1.82 1.00 -1.85; Ta 1.06 -1.85 2.06; B -1.70 1.30 2.16; Ta -1.93 -1.14 2.07; B -2.16 -1.34 -1.86; Ta -1.20 2.96 0.47; Ta 1.98 -1.37 -2.30"}, "moving_most_across_the_top": "the guest", "at_the_end": {"neighbours": {"B": {"count": 9, "shortest_Å": 2.35, "mean_Å": 2.46}, "Ta": {"count": 7, "shortest_Å": 2.79, "mean_Å": 3.06}}, "charge_e": 1.35, "volume_Å³": 12.8, "moment_μB": 0.0}, "jump_Å": 1.83, "neighbours_left_behind": 8, "other_atoms_that_moved_over_1_Å": ["B 1.5", "Ta 1.4"], "band": [[0.0, 0.0], [0.0, 0.11], [0.2, 0.53], [0.5, 1.38], [0.7, 1.71], [1.1, 1.49], [1.4, 1.03], [1.7, 0.57], [1.8, 0.46], [1.8, 0.41], [1.8, 0.3]], "other_bands'_tops_eV": ["1.92", "4.06 (unfinished)", "4.62 (unfinished)", "5.88 (unfinished)"], "proposed_paths_that_gave_no_band": 1, "moved_with_spin": false, "rise_in_the_cell's_pressure_from_start_to_top_GPa": 0.26}}, {"cell": 2, "took_the_site_of_a_host_atom": "Ta", "solution_energy_eV": {"r²SCAN": -0.6, "PBEsol": -0.55, "RPBE": -0.55}, "barrier_eV": {"r²SCAN": 3.51, "PBEsol": 3.58, "RPBE": 3.43}, "top_over_the_element_eV": {"r²SCAN": 2.91, "PBEsol": 3.03, "RPBE": 2.88}, "end_over_start_eV": {"r²SCAN": 3.1, "PBEsol": 3.11, "RPBE": 2.91}, "log10_of_the_hop's_rate_per_s": {"100 °C": {"r²SCAN": -34.5, "PBEsol": -35.5, "RPBE": -33.5, "spread": 2.0}, "400 °C": {"r²SCAN": -13.1, "PBEsol": -13.7, "RPBE": -12.6, "spread": 1.1}}, "in_r²SCAN": {"start's_distance_from_the_void_Å": 1.5, "at_the_start": {"neighbours": {"B": {"count": 10, "shortest_Å": 2.28, "mean_Å": 2.51}, "Ta": {"count": 9, "shortest_Å": 2.82, "mean_Å": 3.22}}, "charge_e": 1.43, "volume_Å³": 12.2, "moment_μB": 0.0}, "host_atoms_displaced_over_1_Å_at_the_start": {"B": 6, "Ta": 1}, "rise_in_the_cell's_pressure_on_insertion_GPa": 4.02, "estimated_change_at_a_relaxed_volume_eV": {"solution_energy": -0.25, "barrier": -0.17}, "at_the_top": {"neighbours": {"B": {"count": 9, "shortest_Å": 2.17, "mean_Å": 2.45}, "Ta": {"count": 7, "shortest_Å": 2.71, "mean_Å": 3.06}}, "charge_e": 1.21, "volume_Å³": 12.7, "moment_μB": 0.0, "atoms_near": "B -1.25 1.77 -0.16; B 0.47 -2.10 -0.49; B 0.65 -1.72 1.25; B -0.09 1.56 -1.61; B -0.45 -0.78 2.09; B -0.82 -1.72 -1.53; Ta 1.00 2.49 0.39; B -2.34 -0.92 -1.17; Ta 1.22 -0.91 -2.34; Ta -1.09 1.42 2.20; Ta -1.56 -2.29 0.68; B 2.71 0.37 -0.83; B 1.70 1.46 -1.84; Ta 2.63 -1.80 0.06; B 3.13 0.51 0.89; B -2.18 -0.66 2.43; B 0.72 -3.26 0.69; Ta 1.97 -0.65 2.71; B -0.86 3.30 -0.68"}, "moving_most_across_the_top": "the guest", "at_the_end": {"neighbours": {"B": {"count": 10, "shortest_Å": 2.29, "mean_Å": 2.4}, "Ta": {"count": 8, "shortest_Å": 2.71, "mean_Å": 3.19}}, "charge_e": 1.48, "volume_Å³": 11.8, "moment_μB": 0.0}, "jump_Å": 2.94, "neighbours_left_behind": 12, "other_atoms_that_moved_over_1_Å": ["Ta 2.4", "B 1.2"], "band": [[0.0, 0.0], [0.2, 0.85], [0.4, 1.72], [0.8, 3.59], [1.0, 2.91], [1.9, 3.82], [2.6, 3.27], [2.9, 2.79], [3.0, 2.4], [2.9, 3.21], [2.9, 3.27]], "band's_warnings": ["neb_end_point"], "other_bands'_tops_eV": ["4.58 (unfinished)", "4.78 (unfinished)", "5.02 (unfinished)", "6.89 (unfinished)"], "moved_with_spin": false, "rise_in_the_cell's_pressure_from_start_to_top_GPa": 1.22}}, {"cell": 3, "solution_energy_eV": {"r²SCAN": 0.24, "PBEsol": -0.07, "RPBE": 0.19}, "barrier_eV": {"r²SCAN": 2.37, "PBEsol": 2.42, "RPBE": 2.26}, "top_over_the_element_eV": {"r²SCAN": 2.61, "PBEsol": 2.35, "RPBE": 2.45}, "end_over_start_eV": {"r²SCAN": 1.66, "PBEsol": 1.66, "RPBE": 1.55}, "log10_of_the_hop's_rate_per_s": {"100 °C": {"r²SCAN": -19.1, "PBEsol": -19.8, "RPBE": -17.6, "spread": 2.2}, "400 °C": {"r²SCAN": -4.6, "PBEsol": -5.0, "RPBE": -3.8, "spread": 1.2}}, "in_r²SCAN": {"start's_distance_from_the_void_Å": 1.6, "at_the_start": {"neighbours": {"B": {"count": 8, "shortest_Å": 2.2, "mean_Å": 2.4}, "Ta": {"count": 7, "shortest_Å": 2.65, "mean_Å": 3.11}}, "charge_e": 1.2, "volume_Å³": 13.0, "moment_μB": 0.0}, "host_atoms_displaced_over_1_Å_at_the_start": {"B": 2}, "rise_in_the_cell's_pressure_on_insertion_GPa": 2.89, "estimated_change_at_a_relaxed_volume_eV": {"solution_energy": -0.12, "barrier": -0.1}, "at_the_top": {"neighbours": {"B": {"count": 8, "shortest_Å": 2.18, "mean_Å": 2.46}, "Ta": {"count": 6, "shortest_Å": 2.62, "mean_Å": 3.02}}, "charge_e": 1.07, "volume_Å³": 13.7, "moment_μB": 0.0, "atoms_near": "B -0.92 1.85 -0.70; B -0.54 0.78 -2.00; B -1.13 -2.04 0.18; B 0.60 2.25 0.62; B -2.24 -1.04 -0.42; B -1.84 1.57 0.75; B 1.00 0.32 -2.39; Ta -0.36 -1.63 -2.03; Ta 1.54 0.52 2.07; Ta -1.93 -0.40 1.93; B 0.10 -1.38 2.51; Ta 2.33 1.61 -0.93; B 1.72 -1.69 1.98; B 2.39 -0.70 -2.09; B -1.06 -2.65 1.80; B -0.86 2.94 1.56; Ta 3.30 -1.06 0.33; B -1.07 2.31 -2.39; B -0.24 0.10 3.57"}, "moving_most_across_the_top": "B, 2.2 Å from the guest", "at_the_end": {"neighbours": {"B": {"count": 7, "shortest_Å": 2.15, "mean_Å": 2.37}, "Ta": {"count": 7, "shortest_Å": 2.68, "mean_Å": 3.12}}, "charge_e": 1.14, "volume_Å³": 13.5, "moment_μB": 0.0}, "jump_Å": 3.13, "neighbours_left_behind": 11, "other_atoms_that_moved_over_1_Å": ["B 1.8"], "band": [[0.0, 0.0], [0.6, 0.57], [1.1, 0.88], [1.6, 0.88], [1.7, 0.64], [1.7, 0.63], [1.7, 0.76], [2.0, 1.39], [2.4, 2.05], [2.8, 2.23], [3.1, 1.61]], "other_bands'_tops_eV": ["3.95 (unfinished)", "3.96 (unfinished)", "4.95 (unfinished)"], "proposed_paths_that_gave_no_band": 1, "moved_with_spin": false, "rise_in_the_cell's_pressure_from_start_to_top_GPa": 0.95}}, {"cell": 3, "solution_energy_eV": {"PBEsol": 0.0, "RPBE": 0.25}, "barrier_eV": {"PBEsol": 2.65, "RPBE": 2.62}, "top_over_the_element_eV": {"PBEsol": 2.65, "RPBE": 2.86}, "end_over_start_eV": {"PBEsol": 1.0, "RPBE": 1.05}, "log10_of_the_hop's_rate_per_s": {"100 °C": {"r²SCAN": -25.6, "PBEsol": -22.9, "RPBE": -22.4, "spread": 3.2}, "400 °C": {"r²SCAN": -8.2, "PBEsol": -6.7, "RPBE": -6.4, "spread": 1.8}}, "in_r²SCAN": {"start's_distance_from_the_void_Å": 0.6, "at_the_start": {"neighbours": {"B": {"count": 9, "shortest_Å": 2.21, "mean_Å": 2.42}, "Ta": {"count": 7, "shortest_Å": 2.68, "mean_Å": 2.99}}, "charge_e": 1.19, "volume_Å³": 12.1, "moment_μB": 0.0, "atoms_near": "B -1.91 -0.32 -1.06; B 2.15 -0.23 0.66; B -1.55 1.45 -0.79; B 1.29 1.16 1.48; B -0.48 0.85 2.07; B -0.86 -1.77 -1.43; B -1.18 -0.83 2.15; Ta 1.08 -2.34 0.74; B -0.29 2.12 -1.67; Ta 2.05 1.58 -0.87; B 0.82 -2.06 -1.63; Ta -0.54 0.20 -2.81; Ta -2.56 0.78 1.10; Ta -0.06 2.93 0.69; Ta -2.21 -2.26 0.43; B 1.87 0.23 -2.67; B -0.69 -2.56 2.28; Ta 3.06 -1.22 -1.34"}, "host_atoms_displaced_over_1_Å_at_the_start": {"B": 1}, "rise_in_the_cell's_pressure_on_insertion_GPa": 3.15, "estimated_change_at_a_relaxed_volume_eV": {"solution_energy": -0.15, "barrier": 0.0}, "at_the_top": {"neighbours": {"B": {"count": 8, "shortest_Å": 2.11, "mean_Å": 2.53}, "Ta": {"count": 8, "shortest_Å": 2.59, "mean_Å": 3.08}}, "charge_e": 1.1, "volume_Å³": 13.2, "moment_μB": 0.0, "atoms_near": "B -2.08 -0.27 -0.16; B 1.04 1.64 -1.11; B 1.17 -1.86 0.74; Ta 2.55 0.31 0.32; B 0.38 -1.99 -1.65; B 0.09 0.93 -2.48; B 1.11 1.17 2.12; Ta 0.29 -0.82 2.56; B -2.48 1.20 0.61; B 1.99 -1.86 -0.84; Ta -1.60 1.93 -1.38; Ta -1.26 -2.57 0.44; Ta -1.64 -1.01 -2.24; B 0.61 -0.73 -2.90; Ta 1.05 2.95 0.75; B -1.63 2.66 0.91; B -3.19 -1.42 -0.52"}, "moving_most_across_the_top": "the guest", "at_the_end": {"neighbours": {"B": {"count": 8, "shortest_Å": 2.19, "mean_Å": 2.33}, "Ta": {"count": 7, "shortest_Å": 2.6, "mean_Å": 3.01}}, "charge_e": 1.2, "volume_Å³": 12.0, "moment_μB": 0.0}, "jump_Å": 3.27, "neighbours_left_behind": 10, "other_atoms_that_moved_over_1_Å": ["B 2.6", "B 1.7", "B 1.5"], "band": [[0.0, 0.0], [0.1, 0.99], [0.4, 1.45], [1.4, 2.45], [1.6, 2.03], [1.7, 1.35], [1.8, 1.42], [1.7, 2.11], [2.3, 2.84], [3.2, 1.48], [3.3, 1.16]], "other_bands'_tops_eV": ["4.93 (unfinished)", "3.54 (unfinished)"], "moved_with_spin": false, "rise_in_the_cell's_pressure_from_start_to_top_GPa": 0.02}}], "run_times": ["a search for paths on the learned potential PET-MAD-S 1.6 (121 atoms): 6,000 s on 16 vCPUs (AMD EPYC).", "r²SCAN relaxations and elastic bands in our DFT code, for a guest in a void, 18 runs (121 atoms): 27 to 70 s each on one H100.", "searches for saddles and their ends with a learned potential, and not DFT, 8 runs (121 atoms): 43 to 171 s each on one shared H100.", "searches for lower electronic states, and single points in r²SCAN, PBEsol and RPBE, in our DFT code, 6 runs (121 atoms): 67 to 72 s each on one H100.", "a search for paths on the learned potential PET-MAD-S 1.6, 2 runs (121 atoms): 1,261 to 1,416 s each on 4 vCPUs (Intel Xeon).", "r²SCAN relaxation of an element's crystal in our DFT code (1 atoms): 11 s on 8 vCPUs (AMD EPYC).", "PBEsol relaxation of an element's crystal in our DFT code (1 atoms): 8 s on 8 vCPUs (AMD EPYC).", "RPBE relaxation of an element's crystal in our DFT code (1 atoms): 9 s on 8 vCPUs (AMD EPYC).", "searches for lower electronic states, and single points in r²SCAN, PBEsol and RPBE, in our DFT code, 3 runs (120 atoms): 27 to 29 s each on one H200."]}